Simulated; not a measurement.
{"material": "amorphous Fe₆₁B₂₀Hf₁₉", "nominal_atomic_percent": {"B": 20.0, "Fe": 61.0, "Hf": 19.0}, "how_its_cells_were_made": "The learned potential PET-OMat-S 1.0 cooled 4 melts of about 100 atoms (starting temperature 3600 to 4200 K) at 100 to 110 K/ps, with its pressure corrected to DFT's, to 45% of their starting temperature, and then to 300 K in a few ps. VASP, in r²SCAN at one k-point, with collinear spin from a ferromagnetic start, then relaxed each glass's atoms and volume at 0 K. So fast a quench leaves more disorder than a real glass has, and the composition may really crystallise or unmix.", "cell": "Number 1 of 4. One cell's values scatter about the glass's.", "atoms_in_the_cell": {"B": 20, "Fe": 61, "Hf": 19}, "structure": {"method": "A learned potential's quench, relaxed in r²SCAN by VASP.", "cubic_cell_side_angstrom": 10.712, "positions_angstrom": {"B": [[5.93, 7.55, 4.95], [10.12, 7.0, 1.25], [7.72, 5.53, 8.39], [0.45, 0.77, 0.8], [3.17, 6.35, 0.41], [4.42, 5.43, 8.94], [0.26, 0.99, 5.03], [9.24, 6.23, 3.88], [3.25, 1.17, 2.56], [10.41, 10.03, 4.84], [2.6, 8.63, 3.99], [6.44, 5.36, 1.47], [2.61, 9.19, 7.98], [5.14, 8.52, 1.14], [6.22, 5.72, 4.9], [10.37, 5.18, 0.67], [9.11, 1.64, 7.8], [5.06, 2.1, 8.06], [4.16, 9.38, 10.6], [2.6, 6.13, 2.07]], "Fe": [[7.13, 2.12, 5.07], [4.56, 0.71, 10.0], [6.84, 6.73, 3.18], [8.61, 8.42, 0.39], [9.07, 0.11, 0.84], [1.15, 10.42, 8.67], [2.53, 8.33, 9.81], [0.56, 8.24, 7.86], [6.8, 8.9, 6.87], [7.22, 7.69, 9.05], [4.29, 8.66, 5.68], [3.22, 4.97, 7.12], [2.53, 1.72, 4.56], [8.97, 6.79, 7.22], [1.57, 2.17, 1.9], [7.14, 2.38, 7.42], [9.24, 3.99, 7.95], [1.23, 6.62, 0.53], [1.12, 7.71, 2.71], [6.97, 3.39, 1.25], [8.16, 1.99, 9.67], [8.46, 4.3, 10.19], [2.33, 5.81, 9.25], [4.66, 7.29, 10.01], [6.43, 0.37, 8.54], [5.03, 8.47, 3.24], [7.9, 0.31, 6.41], [7.97, 6.97, 5.21], [0.71, 5.55, 7.39], [6.27, 9.51, 10.34], [1.85, 4.31, 5.35], [6.78, 7.38, 0.95], [0.26, 2.77, 3.98], [10.28, 1.18, 9.52], [7.62, 4.67, 6.37], [8.53, 5.74, 1.59], [5.63, 4.55, 3.14], [5.96, 4.24, 8.23], [10.0, 4.86, 5.57], [6.85, 9.51, 4.5], [6.77, 0.98, 0.69], [6.94, 9.64, 2.06], [3.42, 0.47, 8.02], [2.54, 10.66, 0.68], [3.77, 10.37, 3.88], [6.46, 5.63, 10.07], [9.28, 2.45, 5.81], [9.1, 8.99, 5.97], [4.71, 9.08, 8.32], [2.87, 7.32, 7.33], [4.67, 10.5, 1.6], [10.25, 0.17, 6.81], [4.12, 2.34, 0.95], [3.22, 2.45, 6.78], [3.07, 8.36, 1.61], [3.73, 3.42, 8.96], [0.34, 4.17, 9.59], [5.97, 2.69, 9.91], [1.95, 4.34, 0.64], [4.47, 4.64, 0.22], [4.68, 6.46, 1.78]], "Hf": [[5.65, 1.7, 3.11], [9.79, 6.61, 9.56], [3.21, 3.79, 2.98], [9.88, 2.84, 1.19], [0.34, 9.11, 0.29], [5.16, 0.51, 6.07], [8.82, 0.83, 3.58], [8.89, 9.77, 8.78], [1.99, 10.24, 5.95], [9.2, 8.49, 3.04], [5.62, 6.56, 7.13], [5.11, 3.69, 5.67], [1.11, 10.44, 3.0], [0.5, 7.43, 5.24], [1.92, 2.0, 9.98], [8.1, 4.11, 3.73], [0.77, 2.52, 7.11], [0.44, 5.23, 2.93], [3.66, 6.4, 4.43]]}}, "density": {"method": "The volume that VASP's r²SCAN gave after the learned potential's quench.", "known_error": "Against 31 measured amorphous metals it was 3% high on average, and its root-mean-square error in a change was 9%.", "g_per_cm3": 9.47}}